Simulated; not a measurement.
{"formula": "Sr2Pt2In3Sn", "space_group": "Cm", "property": "optical response and colour of a metal", "method": {"name": "r²SCAN", "program": "dft", "known_error": "In our tests on 21 metals, its reflectance near 633 nm missed the measured one by 4 percentage points in the median, but by 19 to 28 in copper, TiN and AuAl₂, and in an earlier test by 38 in VN."}, "notes": ["The spectrum is that of independent particles, without local fields or spin–orbit coupling. The free electrons' damping isn't calculated, but taken as 0.1 eV. The transitions between bands are smeared by 0.1 eV, and their lifetimes, which would smooth peaks and dips, are left out.", "A reflectance is a flat surface's at normal incidence, and the colour is that of its mirror reflection in daylight. They and ε are means over polarisations. The film is free-standing and has that mean ε, and the sunlight is AM1.5G. The sphere is far smaller than the wavelength, and a value for a range is a mean over photon energy. The dip is the lowest clear local minimum from 390 to 750 nm, and its place is only rough.", "The lowest plasmon is taken as the first energy at which ε₁ rises through zero with an ε₂ under 2, or under 5 if that zero is sharp. The strongest peak of energy loss can lie far higher. Over 8 eV ε₁ often grazes zero, so the plasmon can be many eV wide, and another zero could have counted. Its energy hasn't been tested against measurement."], "values": {"unscreened_plasma_energy_of_free_electrons_eV": 4.06, "least_unscreened_plasma_energy_over_polarisations_eV": 3.62, "polarisation_of_plasmon_and_onset": "in the direction in which the crystal conducts best", "lowest_plasmon_eV": 11.81, "interband_onset_eV": null, "reflectance_percent": {"450 nm": 53, "550 nm": 49, "633 nm": 49, "650 nm": 50}, "permittivity_at_633_nm": {"ε1": -0.38, "ε2": 15}, "dip_in_reflectance": {"wavelength_nm": 520, "reflectance_percent": 49}, "interband_ε2": {"0.5 eV": 60, "0.75 eV": 39, "1 eV": 27, "1.25 eV": 20, "1.5 eV": 22, "2 eV": 15, "3 eV": 11, "5 eV": 4.9}, "plasmonic_quality_−ε1/ε2_at_633_nm": 0.03, "colour_CIELAB": {"L*": 76, "a*": 2, "b*": -3, "C*": 3}, "sunlight_absorbed_by_an_opaque_piece_percent": 43, "daylight_through_a_10_nm_film_percent": 30, "width_of_hyperbolic_range_eV": 0.0, "absorption_of_a_small_sphere_in_water_um2_per_um3": {"400 to 700 nm": 19, "700 to 1350 nm": 6.5}, "mean_interband_ε2_from_800_to_2500_nm": 31}, "structure": {"cell": {"a": 11.297, "b": 4.491, "c": 7.772, "beta": 90.4}, "sites": [["Sr", "2a", 0, 0, 0], ["Sr", "2a", 0.1237, 0, 0.4996], ["Pt", "2a", 0.2785, 0, 0.9935], ["Pt", "2a", 0.8442, 0, 0.5024], ["In", "2a", 0.4079, 0, 0.3008], ["In", "2a", 0.4127, 0, 0.6946], ["In", "2a", 0.714, 0, 0.1963], ["Sn", "2a", 0.7144, 0, 0.8024]], "relaxed_in": "r²SCAN", "starting_structure": "a calculated one from the Open Quantum Materials Database"}, "ground_state": {"method": "r²SCAN", "program": "dft", "energy_above_hull_meV_per_atom": 1, "magnetic_order": "none"}, "notes_on_the_results": {"notes": ["The free electrons' plasma energy is 4.06 eV (4.6 along b, 3.9 at 10° from c and 3.6 at 10° from a). The plasmon is given for light polarised in the direction in which the crystal conducts best. That polarisation's ε₁ first rises through zero at 1.31 eV, but with an ε₂ of 21 that is too damped to count as a plasmon. The lowest zero that is sharp, or has little loss, is the plasmon at 11.81 eV.", "For light polarised in the direction in which the crystal conducts best, the ε₂ of the transitions between bands is already over 1 at 0.3 eV, the lowest energy that is looked at, so no onset is given. A clear window, in which it stays under 1 just above the plasmon, is looked for only where the plasmon lies under 5 eV.", "At 633 nm, by axis, ε is −2.3 + 15i at 16° from c, 0.34 + 18i at 16° from a and 0.81 + 13i along b. Depending on the polarisation, the reflectance runs from 45 to 52%, a contrast of 7 points.", "The absorption of a small sphere of it in water has no strong, clear peak between 0.5 and 5 eV, but rises to 92 μm² per μm³ by 5 eV. The sphere's plasmon needs ε₁ near −3.5 and a small ε₂.", "From 5.00 eV to 6.21 eV, ε₁ is negative for one polarisation and positive for another, and that is the widest of several such stretches. But to count as hyperbolic it has to be larger in size than ε₂ in both, and no such range is 0.05 eV wide. Within that stretch it comes nearest at 5.24 eV, where ε is −1.8 + 4.2i along c and 0.60 + 4.7i along a."]}, "run_times": {"this_property": ["r²SCAN single point with independent-particle optics (8 atoms, 288 k-points, 75 empty bands, k·p interpolation between the k-points): 86 min on 4 vCPUs (AMD EPYC)."]}}